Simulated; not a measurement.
{"formula": "Y3SbS", "space_group": "Pnma", "property": "Mössbauer parameters", "of": {"nucleus": "121Sb"}, "method": {"name": "r²SCAN+rVV10", "program": "dft", "known_error": "In our tests its isomer shifts missed 16 measured ones by 0.5 mm/s on average, and its quadrupole couplings missed 83 measured ones of various elements, three of them Sb's, by 10% in the median."}, "notes": ["The parameters are for atoms at rest. Velocities are for the γ ray of 37.13 keV. The coupling is eQVzz, for the ground level's tabulated quadrupole moment Q of −543 mb (Stone, IAEA, INDC(NDS)-0833, 2021).", "The hyperfine field rests on the calculated magnetic order, leaves out its orbital and dipolar parts, and isn't given as a value. At Sb in Pd₂MnSb it was 15% too large (Phys. Rev. C 13, OSTI 7362589).", "The isomer shift is against InSb, from the density at the nucleus by a straight line that is fitted to the measured shifts of 16 sites. In our tests that line put InSb itself at +0.47 mm/s, and not at zero. How well it ranks similar crystals hasn't been tested.", "Spin–orbit coupling is left out, which can move the gradients at and beside Sb. In our tests it moved some heavy elements' by next to nothing, and Bi's in Bi₂Se₃ by over half.", "The gradients are those of the magnetic state, whose order, uneven filling of the orbitals or slight distortion can give a site a gradient or an asymmetry that the structure's symmetry forbids.", "The remaining notes are on the crystal's structure and ground state.", "r²SCAN+rVV10 can give a metal moments that are too large, or that the real one lacks, and can choose the wrong order."], "caution": "The crystal's structure or ground state is in some doubt; see the notes after the results.", "values": {"sites": {"Sb": {"isomer_shift_mm_per_s": 1.77, "quadrupole_coupling_mm_per_s": 4.95, "Vzz_1e21_V_per_m2": -11.3, "asymmetry": 0.74, "Vzz_axis": "along b", "contact_hyperfine_field_T": null}}}, "structure": {"cell": {"a": 8.634, "b": 4.077, "c": 14.368}, "sites": [["Y", "4c", 0.0249, 0.25, 0.1121], ["Y", "4c", 0.1616, 0.25, 0.5137], ["Y", "4c", 0.3006, 0.25, 0.7828], ["Sb", "4c", 0.424, 0.25, 0.1741], ["S", "4c", 0.1619, 0.25, 0.9461]], "relaxed_in": "r²SCAN+rVV10", "starting_structure": "a calculated one from the Alexandria database"}, "ground_state": {"method": "r²SCAN+rVV10", "program": "dft", "energy_above_hull_meV_per_atom": 30, "magnetic_order": "ferromagnetic", "kind_of_order_is_decided_in_this_method": false}, "notes_on_the_results": {"notes": ["At Sb the calculation gives a contact hyperfine field of +0.4 T, counted as positive along the crystal's net spin moment.", "By Löwdin's projections, Sb's valence shell holds 1.49 s and 3.89 p electrons, of which the p orbital along the axis of Vzz holds 1.33 electrons, and the two across it 1.28 each on average. These counts move charge from anions to cations, so they compare only between sites with like neighbours, and to about 0.03 electron. In our tests an imbalance of under 0.2 electron followed the gradient poorly. In a few test crystals an s electron was worth about −19 mm/s of shift, and a p electron +1.", "The remaining notes are on the crystal's structure and ground state.", "The crystal lies 30 meV per atom above another structure of this formula, one built by analogy with a form of Y₃CSb, in space group Cmcm.", "The magnetic order is undecided, since the lowest states are too close to rank with confidence."]}, "run_times": {"this_property": ["r²SCAN+rVV10 single point with electric field gradients, 2 runs (20 atoms, spin-polarised): 2.4 min (180 k-points) and 2.8 min (396 k-points) on 16 vCPUs (Intel Xeon).", "r²SCAN+rVV10 single point (20 atoms, 180 k-points, spin-polarised): 2.6 min on 16 vCPUs (Intel Xeon).", "Together these used 2.1 vCPU-hours."]}}